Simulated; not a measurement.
{"formula": "SrZnPF", "space_group": "P4/nmm", "property": "point defect", "of": {"defect": "F vacancy"}, "method": {"name": "HSE06 supercell at one k-point, with the atoms held where r²SCAN left them after a search in PBEsol, and corrected for its size", "program": "VASP 6.6.1, with our DFT code for the band gap and the permittivities, and pydefect 0.10.1 for the correction", "known_error": "Seven anion vacancies' levels were 0.5 eV from measured ones on average."}, "notes": ["Charges from +1 to −1 were calculated, in a supercell of 64 atoms whose images lie 11.4 Å apart. There, at one mean-value k-point, away from Γ, VASP relaxed five defect structures with PBEsol, and then, with r²SCAN, the best at each charge that the defect held. A relaxation stops, often at its first step in the second functional, once it is predicted to gain under 4 meV more in the first or 8 meV in the second, and that gain is counted. One that runs out of steps may have up to 50 meV left. The size correction (after Kumagai and Oba) uses a static permittivity of 12.1 to 16.5 by axis.", "A shallow level's depth isn't the hybrid's own, since the model takes its mass and permittivity from the study in r²SCAN.", "The remaining notes are on the crystal's structure and ground state.", "The gap in r²SCAN is typically 20 to 30% too narrow, by our tests."], "caution": "Some of these results are doubtful; see the notes after them.", "structure": {"origin_choice": 2, "cell": {"a": 4.013, "c": 9.014}, "sites": [["Sr", "2c", 0.25, 0.25, 0.3412], ["Zn", "2a", 0.75, 0.25, 0], ["P", "2c", 0.25, 0.25, 0.8392], ["F", "2b", 0.75, 0.25, 0.5]], "relaxed_in": "r²SCAN", "starting_structure": "a measured one from the Crystallography Open Database"}, "values": {"host_band_gap_eV": 1.71, "stable_charges": [1, 0], "transition_levels": [{"charges": "+1/0", "above_valence_band_eV": 1.7, "below_conduction_band_eV": 0.02, "kind": "shallow donor"}]}, "ground_state": {"method": "r²SCAN", "program": "our DFT code", "energy_above_hull_meV_per_atom": 0, "magnetic_order": "none"}, "notes_on_the_results": {"notes": ["VASP then ran HSE06 on two of the defect's structures and on the perfect cell, with the atoms held. Those are the states that were stable in r²SCAN or might become so, and the hybrid hasn't tested any other charge. The valence-band top is the perfect cell's highest level, moved by r²SCAN's step from its k-point to the true top, and the gap of 1.7 eV is HSE06's by our DFT code.", "As the Fermi level rises through the gap, the defect's charge goes from +1 to 0. (+1/0) is shallow: no deeper state of its electron was found, and a hydrogen-like model with a calculated band mass of 0.27 free-electron masses binds it by roughly 0.016 eV. No negative state was found to be stable in the gap.", "Counting from the valence-band top, the study from r²SCAN's energies, in the same gap, has (+1/0) shallow, about 0.016 eV from the conduction-band bottom by a hydrogen-like model.", "At a charge of +1, its 4 nearest Sr (at first 2.46 Å away) move about 0.15 Å outwards, and its 4 nearest F (at first 2.84 Å away) move about 0.15 Å inwards.", "In HSE06 some of the charge is in a band at a charge of 0, so that state is left out.", "These further numbers aren't settled. A state at a charge of 0 isn't counted, since some of the charge is in a band. If it is counted, then by HSE06's own states, at +1 and 0, (+1/0) lies 0.11 eV inside the conduction band. The energy of so spread an electron depends on the cell. At its one k-point, the perfect crystal's lowest empty level lies 0.43 eV above the conduction-band bottom, and the electron gains up to 0.11 eV by exchange with itself."]}, "run_times": {"this_property": ["Our DFT code, r²SCAN single point (8 atoms, 64 k-points): 5 s on 4 vCPUs (AMD EPYC).", "Our DFT code, HSE06 single point (8 atoms, 147 k-points): 21 s on 16 vCPUs (AMD EPYC).", "Our DFT code, r²SCAN single point with band energies (8 atoms, 128 k-points, bands at 4 k-points): 7 s on 4 vCPUs (AMD EPYC).", "Our DFT code, r²SCAN DFPT Γ-point phonons, permittivity and Born charges with their ground state (8 atoms, 144 k-points, 1,152-point k-mesh for the density and further k-points of its own for the field's response): 47 s on 16 vCPUs (AMD EPYC).", "pydefect, finite-size charge corrections, 5 runs: 2 to 3 s each on 4 vCPUs, summing to 12 s.", "Its runs, timed or not, include those on the perfect crystal, and the semilocal search for the defect's structures."]}}